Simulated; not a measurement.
{"formula": "Na3Fe2(PO4)3", "space_group": "C2/c", "property": "altermagnetism and spin splitting", "method": {"name": "r²SCAN+U (U = 2.5 eV on Fe)", "program": "dft", "known_error": "Its classing of a given order agreed with a second analysis for all 137 antiferromagnets in our tests, and r²SCAN overstated the largest splitting by 40% in the one metal that we set against photoemission (Yang et al., arXiv:2405.12575)."}, "notes": ["In the calculated order, spins are opposed in all of the Fe–Fe pairs at 4.40 Å and in none at 5.04 Å. The real crystal's pattern can be another.", "The remaining notes are on the crystal's structure and ground state.", "In our tests on oxides, the gap in r²SCAN with a U missed measured ones by 0.5 eV on average, and was about as often too wide as too narrow.", "r²SCAN+U can choose the wrong magnetic order, or give one to a crystal that really has none."], "structure": {"cell": {"a": 15.149, "b": 8.778, "c": 8.814, "beta": 125.65}, "sites": [["Na", "4c", 0.25, 0.25, 0], ["Na", "8f", 0.1784, 0.0695, 0.2412], ["Fe", "8f", 0.1027, 0.2557, 0.5573], ["P", "4e", 0, 0.955, 0.25], ["P", "8f", 0.1495, 0.4017, 0.2625], ["O", "8f", 0.0421, 0.3315, 0.1037], ["O", "8f", 0.073, 0.0552, 0.4247], ["O", "8f", 0.0785, 0.1419, 0.7343], ["O", "8f", 0.1574, 0.4253, 0.7481], ["O", "8f", 0.1686, 0.3682, 0.4503], ["O", "8f", 0.2383, 0.3262, 0.2518]], "relaxed_in": "r²SCAN+U (U = 2.5 eV on Fe)", "starting_structure": "a calculated one from the Materials Project"}, "values": {"is_altermagnet": true, "largest_spin_moment_within_a_sphere_μB": 4.0, "wave_type": "d", "mean_splitting_in_the_top_1_eV_of_filled_states_eV": 0.02, "mean_splitting_in_the_bottom_1_eV_of_empty_states_eV": 0.004, "largest_splitting_in_those_filled_states_eV": 0.118, "is_clearly_below_other_sorts_of_order": true, "best_other_order_less_best_altermagnet_meV_per_magnetic_atom": 1.1}, "ground_state": {"method": "r²SCAN+U", "program": "dft", "energy_above_hull_meV_per_atom": 0, "magnetic_order": "antiferromagnetic"}, "notes_on_the_results": {"notes": ["It is an altermagnet, of d-wave type. No translation or inversion takes one spin's atoms to the other's, but a twofold rotation does. So the two spins' bands are split, with a sign that changes across two surfaces through Γ. Of the orders that were searched, the best that isn't an altermagnet lies 1.1 meV per Fe higher. That compares the best order of each sort on the structure and k-points of the search's rougher runs, and so leaves out what each gains by relaxing. An order that alternates from cell to cell is no altermagnet. For each of the 5 distinct ways to double the cell, the one that is most like this order was also run, with no atom moved from this order's own relaxed structure. The lowest of those, which alternates across the (100) planes, lies 5.8 meV per Fe higher. The energy that is given for the best other order counts the lowest of the doubled cells too.", "The splittings leave out spin–orbit coupling, and are between each band and the same band of the other spin at its k-point. A mean splitting is over a mesh of 251 k-points that is skewed to keep off the planes where symmetry allows no splitting. The largest splitting found in the top 1 eV of the filled states is 0.12 eV, between −0.54 and −0.42 eV from the valence top, at the zone-boundary point k = (0.5, 0.5, 0). Bands are paired in order of energy, which understates a splitting where they cross. Here k is in the reciprocal axes of the conventional cell."]}, "run_times": {"this_property": ["r²SCAN+U single point with band energies (40 atoms, 72 k-points, bands at 125 k-points, spin-polarised): 87 s on 16 vCPUs (AMD EPYC).", "r²SCAN+U single point, 6 runs (spin-polarised): from 26 s (40 atoms, 48 k-points) to 60 s (80 atoms, 24 k-points) on 16 vCPUs (AMD EPYC), summing to 3.9 min.", "Together these used 86 vCPU-minutes."]}}